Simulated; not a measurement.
{"formula": "Mg2AlCr3S8", "space_group": "R-3m", "property": "phonon spectrum", "method": {"name": "harmonic phonons by finite displacements in r²SCAN", "program": "The DFT code for the forces and phonopy 4.13 for the interpolation, with our own scripts for the force constants and sums", "known_error": "In our tests of r²SCAN on magnetic insulators, mostly with a U, the highest optical frequency at Γ, without any longitudinal shift, was typically 1% from the measured one and at worst 35% (17 crystals), and the entropy, which lacks the spins' part, up to 22% too low (4)."}, "notes": ["The force constants are from frozen waves at 4 distinct wavevectors, on a superlattice that is at least 14 Å across.", "The LO–TO splitting is from Born charges and ε∞ found by perturbation theory with PBEsol+U, on the crystal as relaxed in PBEsol+U, with a U of 2.8 eV on Cr, so the longitudinal modes and the highest frequency are less sure than the rest.", "The optical frequencies at Γ are without the shift of the longitudinal modes.", "The sums over the modes are given whether or not the crystal survives to each temperature, and leave out anharmonicity, thermal expansion and the spins' part.", "An instability between the calculated wavevectors could be missed, as could a weak one to a uniform strain.", "The Debye temperature is that of a Debye spectrum with the same mean frequency, and can lie far from the usual one, which rests on the sound waves.", "The dispersion's lines are in the reciprocal axes of the conventional cell, and run from Γ up to the wave that doubles the primitive cell. A point with * is interpolated, which is least sure for the lowest branches, and can make a real mode imaginary. At ζ = 0 the longitudinal modes have their shift for that direction.", "Wavevectors q are in the reciprocal axes of the conventional cell.", "The remaining notes are on the crystal's structure and ground state.", "r²SCAN can choose the wrong magnetic order, or give one to a crystal that really has none."], "caution": "The crystal's structure or ground state is in some doubt; see the notes after the results.", "values": {"has_imaginary_modes": false, "highest_frequency_cm-1": 437, "optical_frequencies_at_gamma_cm-1": [132, 135, 135, 154, 154, 158, 183, 183, 188, 205, 205, 216, 216, 230, 244, 244, 292, 292, 292, 292, 295, 297, 300, 300, 302, 306, 306, 314, 327, 329, 329, 375, 380, 382, 382, 389, 392, 392, 394], "highest_longitudinal_frequency_at_gamma_cm-1": 421, "frequencies_at_zone_boundary_cm-1": {"q = (0, 0, 3/2)": [69, 69, 120, 120, 120, 158, 167, 167, 177, 177, 188, 197, 225, 227, 227, 238, 238, 249, 254, 254, 282, 282, 282, 283, 283, 284, 300, 300, 310, 310, 315, 315, 322, 325, 378, 378, 381, 381, 388, 392, 403, 437], "q = (1/2, 0, 1/2)": [73, 73, 111, 114, 124, 160, 164, 169, 177, 179, 183, 201, 213, 221, 227, 234, 237, 247, 250, 260, 270, 275, 280, 289, 292, 297, 299, 299, 302, 308, 317, 322, 326, 350, 365, 375, 376, 378, 380, 403, 408, 420], "q = (0, 1/2, 1)": [97, 101, 112, 113, 163, 163, 166, 171, 173, 174, 186, 196, 212, 214, 234, 236, 242, 243, 248, 252, 264, 275, 278, 282, 284, 290, 297, 298, 310, 315, 318, 335, 337, 358, 358, 369, 373, 377, 378, 385, 410, 417]}, "dispersion_cm-1": {"(ζ, 0, 0)": {"ζ = 0": [0, 0, 0, 132, 135, 135, 154, 157, 158, 183, 183, 188, 205, 206, 216, 216, 230, 244, 244, 292, 292, 292, 293, 295, 297, 300, 302, 302, 306, 314, 322, 327, 329, 338, 375, 380, 382, 382, 389, 392, 394, 416], "ζ = 3/4*": [63, 91, 119, 119, 134, 149, 159, 164, 166, 181, 185, 205, 216, 230, 231, 236, 241, 244, 245, 256, 258, 275, 288, 288, 295, 296, 298, 304, 305, 310, 314, 315, 320, 349, 372, 378, 378, 381, 388, 397, 401, 421], "ζ = 3/2": [97, 101, 112, 113, 163, 163, 166, 171, 173, 174, 186, 196, 212, 214, 234, 236, 242, 243, 248, 252, 264, 275, 278, 282, 284, 290, 297, 298, 310, 315, 318, 335, 337, 358, 358, 369, 373, 377, 378, 385, 410, 417]}, "(ζ, ζ, 0)": {"ζ = 0": [0, 0, 0, 132, 135, 135, 154, 157, 158, 183, 183, 188, 205, 206, 216, 216, 230, 244, 244, 292, 292, 292, 293, 295, 297, 300, 302, 302, 306, 314, 322, 327, 329, 338, 375, 380, 382, 382, 389, 392, 394, 416], "ζ = 1/3*": [87, 112, 115, 118, 132, 142, 168, 168, 175, 181, 194, 199, 219, 230, 231, 232, 238, 238, 247, 250, 257, 272, 280, 287, 294, 298, 302, 303, 308, 309, 313, 315, 338, 351, 364, 373, 376, 378, 382, 391, 410, 415], "ζ = 1/2": [97, 101, 112, 113, 163, 163, 166, 171, 173, 174, 186, 196, 212, 214, 234, 236, 242, 243, 248, 252, 264, 275, 278, 282, 284, 290, 297, 298, 310, 315, 318, 335, 337, 358, 358, 369, 373, 377, 378, 385, 410, 417]}, "(0, 0, ζ)": {"ζ = 0": [0, 0, 0, 132, 135, 135, 154, 154, 158, 183, 183, 188, 205, 205, 216, 216, 230, 244, 244, 292, 292, 292, 292, 295, 297, 300, 300, 302, 306, 306, 317, 329, 329, 352, 380, 382, 382, 389, 392, 392, 393, 421], "ζ = 3/4*": [41, 41, 98, 126, 133, 133, 162, 162, 172, 172, 172, 190, 222, 222, 227, 227, 239, 246, 246, 265, 282, 282, 291, 294, 294, 296, 299, 299, 308, 308, 318, 324, 324, 340, 381, 381, 385, 386, 386, 390, 399, 429], "ζ = 3/2": [69, 69, 120, 120, 120, 158, 167, 167, 177, 177, 188, 197, 225, 227, 227, 238, 238, 249, 254, 254, 282, 282, 282, 283, 283, 284, 300, 300, 310, 310, 315, 315, 322, 325, 378, 378, 381, 381, 388, 392, 403, 437]}}, "density_of_states": {"bin_width_cm-1": 25, "percent_of_modes": [0, 0, 1, 2, 5, 4, 8, 6, 5, 13, 6, 12, 12, 4, 5, 10, 5, 0]}, "mean_frequency_cm-1": 261, "mean_frequency_by_element_cm-1": {"Mg": 268, "Al": 278, "Cr": 236, "S": 266}, "debye_temperature_of_the_mean_frequency_K": 501, "widest_gap_cm-1": 0, "zero_point_energy_meV_per_atom": 48.5, "vibrational_free_energy_meV_per_atom": {"50 K": 48, "100 K": 47, "200 K": 37, "298 K": 17, "600 K": -82, "1000 K": -272}, "vibrational_entropy_J_per_K_mol_atoms": {"50 K": 1.0, "100 K": 4.9, "200 K": 14.8, "298 K": 22.9, "600 K": 39.1, "1000 K": 51.5}, "isochoric_heat_capacity_J_per_K_mol_atoms": {"50 K": 2.6, "100 K": 9.6, "200 K": 18.5, "298 K": 21.7, "600 K": 24.1, "1000 K": 24.6}, "isochoric_specific_heat_at_298_K_J_per_g_K": 0.621, "mean_on_site_force_constant_N_per_m": {"Mg": 116, "Al": 136, "Cr": 194, "S": 149}, "rms_displacement_along_one_axis_at_298_K_Å": {"Mg": 0.091, "Al": 0.087, "Cr": 0.077, "S": 0.083}, "rms_displacement_along_one_axis_at_0_K_Å": {"Mg": 0.056, "Al": 0.052, "Cr": 0.041, "S": 0.049}, "rms_displacement_by_axis_at_298_K_Å": {"Mg": {"c": 0.09, "perpendicular to c": 0.092}, "Al": {"c": 0.08, "perpendicular to c": 0.09}, "Cr": {"c": 0.076, "perpendicular to c": 0.077}, "S": {"c": 0.081, "perpendicular to c": 0.083}}}, "structure": {"cell": {"a": 7.209, "c": 17.569}, "sites": [["Mg", "6c", 0, 0, 0.3759], ["Al", "3a", 0, 0, 0], ["Cr", "9d", 0.5, 0, 0.5], ["S", "6c", 0, 0, 0.2377], ["S", "18h", 0.1499, 0.8501, 0.0872]], "relaxed_in": "r²SCAN", "starting_structure": "a calculated one from the Materials Project"}, "ground_state": {"method": "r²SCAN", "program": "dft", "energy_above_hull_meV_per_atom": 1, "magnetic_order": "antiferromagnetic"}, "notes_on_the_results": {"notes": ["The zone's boundary is listed only where a wave doubles the cell. The softest mode there has 51% of its kinetic energy on S and 44% on Cr, and moves the atoms mostly perpendicular to c.", "The spectrum has no gap wider than 6 cm⁻¹.", "The forces are those of its calculated antiferromagnetic order at 0 K.", "The remaining notes are on the crystal's structure and ground state.", "Without a U, the gap in r²SCAN of a compound with moments on an open d shell can be several times too narrow."]}, "run_times": {"this_property": ["r²SCAN single point, 49 runs (spin-polarised): from 14 s (28 atoms, 64 k-points) to 89 s (56 atoms, 32 k-points) on 16 vCPUs (AMD EPYC), summing to 37 min.", "PBEsol+U single point, 2 runs (28 atoms, spin-polarised): 9 s (25 k-points) and 17 s (108 k-points) on 4 vCPUs (Intel Xeon 6975P-C).", "PBEsol+U relaxation (28 atoms, 25 k-points, spin-polarised, 5 steps): 18 s on 4 vCPUs (Intel Xeon 6975P-C).", "PBEsol+U single point with band energies, 2 runs (28 atoms, 108 k-points, spin-polarised): 25 s (bands at 24 k-points) and 31 s (bands at 27 k-points) on 16 vCPUs (AMD EPYC).", "PBEsol+U single point with band energies, 2 runs (28 atoms, 108 k-points, bands at 11 k-points, spin-polarised): 49 to 85 s each on 4 vCPUs (Intel Xeon).", "PBEsol+U DFPT permittivity and Born charges with their ground state (28 atoms, 32 k-points, further k-points of its own for the field's response, spin-polarised): 3.4 min on 4 vCPUs (Intel Xeon 6975P-C).", "phonopy, phonon spectrum and thermal properties from given force constants (14 atoms): 2 s on 4 vCPUs (AMD EPYC).", "phonopy, phonon density of states from given force constants (14 atoms): 2 s on 4 vCPUs (AMD EPYC).", "phonopy, phonon dispersion from given force constants (14 atoms): 2 s on 4 vCPUs (AMD EPYC).", "Together these used 11 vCPU-hours."]}}